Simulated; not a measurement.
{"formula": "PbCrO4", "space_group": "P2_1/c", "property": "a first look at the mean thermal expansion and, from orthorhombic up, each axis's", "method": {"name": "quasi-harmonic phonons in a learned potential, starting from the crystal as relaxed in r²SCAN", "program": "the learned potential PET-OMat", "settings": {"potential": "PET-OMat"}, "run_in": "PET-OMat", "in_general": "The potential, not DFT, relaxes the crystal, whose phonons are calculated with it pulled and pushed. Grüneisen's relation gives the expansion, at the volume of 0 K. A potential's phonons can change erratically with strain. Which axis expands most is often wrong. The potential gives the forces and stresses. Our own scripts relax the crystal and take its compliance and force constants by finite differences, phonopy interpolates those, and the scripts sum over the modes."}, "caution": "Some of these results are doubtful; see the notes after them.", "structure": {"cell": {"a": 6.805, "b": 7.437, "c": 8.741, "beta": 127.18}, "sites": [["Pb", "4e", 0.1803, 0.1406, 0.2825], ["Cr", "4e", 0.3206, 0.6649, 0.2013], ["O", "4e", 0.1437, 0.6556, 0.6267], ["O", "4e", 0.1936, 0.509, 0.2486], ["O", "4e", 0.3472, 0.5995, 0.0333], ["O", "4e", 0.3983, 0.2113, 0.1125]], "relaxed_in": "r²SCAN", "starting_structure": "a measured one from the Crystallography Open Database"}, "values": {"mean_linear_thermal_expansion_at_300_K_by_a_learned_potential_in_10⁻⁶/K": null, "mean_linear_thermal_expansion_from_300_to_1000_K_by_a_learned_potential_in_10⁻⁶/K": null, "mean_Grüneisen_parameter_at_300_K_by_a_learned_potential": null, "thermal_pressure_coefficient_at_300_K_by_a_learned_potential_in_MPa/K": null, "Reuss_bulk_modulus_at_300_K_by_a_learned_potential_in_GPa": null, "heat_capacity_at_constant_pressure_at_300_K_by_a_learned_potential_in_J/(K·mol_of_atoms)": null, "thermal_expansion_along_a_at_300_K_by_a_learned_potential_in_10⁻⁶/K": null, "thermal_expansion_along_b_at_300_K_by_a_learned_potential_in_10⁻⁶/K": null, "thermal_expansion_along_c_at_300_K_by_a_learned_potential_in_10⁻⁶/K": null}, "notes_on_the_results": {"notes": ["Thermal expansion, quasi-harmonic to first order, in the learned potential PET-OMat, which learned PBE. The potential itself relaxed the crystal, to 15.51 Å³ per atom, and every value here is for that structure, which DFT didn't relax. The expansion isn't settled, since some modes change so steeply with strain that the approximation fails by 300 K, as it does near a soft mode or in a very anharmonic crystal. Taken at face value it gives a mean linear coefficient of 14.9 × 10⁻⁶/K. The numbers that follow may be far off, and aren't counted as results. The phonons are on a dense mesh, with the crystal pulled and pushed a little. This tool gives the axes only where the symmetry is clearly orthorhombic or higher. It leaves out electrons, spins, defects, melting and other changes of phase, and any anharmonicity beyond the modes' shift with strain. PET-OMat learned the oxides and fluorides of Cr with a Hubbard U.", "At 300 K the mean linear coefficient is 14.9 × 10⁻⁶/K. The mean coefficient is 13.6 at 100 K, 14.4 at 200 K, 15.2 at 400 K, 15.4 at 500 K, 15.7 at 700 K and 15.8 at 1000 K, and averages 15.5 from 300 to 1000 K. The modes and the stiffness are kept as at 0 K, so a real crystal's coefficient usually rises further when hot.", "At 300 K the coefficient is the mean Grüneisen parameter, 0.65, times the heat capacity, 2.06 J/(K cm³), over three times the bulk modulus, 30.1 GPa by Reuss's bound, all at the volume that zero-point motion gives at 0 K. The first two multiply to the thermal pressure coefficient, by which the pressure rises at fixed volume: 1.35 MPa/K.", "The lowest third of the modes, at 71 cm⁻¹ on average and with 48% of their kinetic energy on Pb, have a Grüneisen parameter of 1.42, and add 13.8 × 10⁻⁶/K to the mean coefficient. For the middle third (245 cm⁻¹, 87% on O) those are 0.04 and 0.4, and for the highest (694 cm⁻¹, 77% on O) 0.16 and 0.7.", "Zero-point motion changes the static crystal's volume by +0.42%, and warming to 300 K by a further +1.16%. The bulk modulus, 31.9 GPa in the static crystal, changes far more steeply with that than a crystal's usually does. So the 25.3 GPa that it comes to when warm isn't counted as a result, and the coefficients, which are divided by it, are less sure. The heat capacity at 300 K is 19.3 J/(K·mol of atoms) at constant volume, and 19.5 at constant pressure."]}, "run_times": {"this_calculation": ["The learned potential PET-OMat, relaxation (24 atoms): 12 s on 4 vCPUs (Intel Xeon).", "The learned potential PET-OMat, relaxation, and quasi-harmonic phonons in supercells (24-atom unit cell): 96 s on 4 vCPUs (Intel Xeon).", "Together these used 7.2 vCPU-minutes."]}}